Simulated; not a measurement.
{"formula": "HfZrMnRu", "space_group": "P4mm", "property": "relaxed structure and formation energy", "method": {"name": "r²SCAN", "program": "dft", "known_error": "On magnetic metals in our tests, it missed measured formation enthalpies by 0.08 eV per atom and volumes by 2% on average. Its competing phases and elements may have used any of our builds. Put on one zero, their energies agreed within 0.13 meV per atom in nine of ten, but about one magnetic run in fifty ended in another state."}, "notes": ["A learned potential took the relaxation's first steps, and DFT finished it. No distortion of lower symmetry was looked for, except any that an order of spins or orbitals brings, so the crystal may be unstable against one.", "The values with spin–orbit coupling rest on a further run, with no atom moved and the spins started along c. All the others leave it out.", "The hull is built from a list of measured and predicted phases of these elements, in the same method. Most of those were relaxed by a learned potential and then loosely by DFT, which in a few left the potential's cell as it was.", "In our tests the cohesive energies of 22 transition metals missed by 0.4 eV per atom on average, and a compound carries its elements' errors in proportion.", "The states at the Fermi level are averaged over about 0.1 eV.", "Our list of phases has no other structure of this formula, so none was compared.", "r²SCAN can give a metal moments that are too large, or that the real one lacks, and can choose the wrong order."], "values": {"formation_energy_eV_per_atom": -0.384, "energy_above_hull_meV_per_atom": 112, "cohesive_energy_eV_per_atom": 5.78, "band_gap_eV": 0.0, "states_at_fermi_level_per_eV_per_atom": 0.74, "unenhanced_sommerfeld_coefficient_mJ_per_K2_per_mol_of_atoms": 1.75, "density_g_per_cm3": 10.11, "volume_Å3_per_atom": 17.48, "magnetic_order": "ferromagnetic", "kind_of_order_is_decided_in_this_method": true, "net_moment_μB_per_formula_unit": 1.92, "formation_energy_with_spin_orbit_eV_per_atom": -0.389, "band_gap_with_spin_orbit_eV": 0.0, "states_at_fermi_level_with_spin_orbit_per_eV_per_atom": 0.74, "dimensions_of_bonding": 3, "is_polar": true, "nearest_neighbours_Å": {"Hf–Ru": 2.78, "Zr–Ru": 2.82, "Hf–Mn": 2.85}, "neighbours": {"Hf": "4 Ru at 2.78 Å, 4 Mn at 2.85 Å, 4 Hf at 3.22 Å and 2 Zr at 3.27 and 3.47 Å", "Zr": "4 Ru at 2.82 Å, 4 Mn at 2.88 Å, 4 Zr at 3.22 Å and 2 Hf at 3.27 and 3.47 Å", "Mn": "4 Hf at 2.85 Å, 4 Zr at 2.88 Å, 4 Mn at 3.22 Å and 1 Ru at 3.31 Å", "Ru": "4 Hf at 2.78 Å, 4 Zr at 2.82 Å, 4 Ru at 3.22 Å and 1 Mn at 3.31 Å"}, "lowest_mixture_of_other_formulas": [{"formula": "HfRu", "space_group": "Pm-3m", "share_of_atoms": 0.5, "formation_energy_eV_per_atom": -0.864, "structure_is_from": "the Materials Project"}, {"formula": "ZrMn2", "space_group": "P6_3/mmc", "share_of_atoms": 0.375, "formation_energy_eV_per_atom": -0.171, "structure_is_from": "the Materials Project"}, {"formula": "Zr", "share_of_atoms": 0.125}], "energy_above_that_mixture_meV_per_atom": 112}, "structure": {"cell": {"a": 3.222, "c": 6.735}, "sites": [["Hf", "1a", 0, 0, 0], ["Zr", "1a", 0, 0, 0.5151], ["Mn", "1b", 0.5, 0.5, 0.2545], ["Ru", "1b", 0.5, 0.5, 0.7624]], "relaxed_in": "r²SCAN", "before_relaxation": {"source": "a calculated one from the Alexandria database", "space_group": "P4mm", "cell": {"a": 3.219, "c": 6.465}, "sites": [["Hf", "1a", 0, 0, 0], ["Zr", "1a", 0, 0, 0.4888], ["Mn", "1b", 0.5, 0.5, 0.2431], ["Ru", "1b", 0.5, 0.5, 0.7491]]}}, "notes_on_the_results": {"notes": ["The formation energy is relative to hcp Hf, ω-Zr (lower in r²SCAN than its usual form), antiferromagnetic δ-Mn (lower in r²SCAN than its usual form) and hcp Ru."]}, "run_times": {"relaxation_and_ground_state": ["The learned potential PET-OMat, first guess at the structure, which DFT may not use (4 atoms): 10 s on 4 vCPUs (AMD EPYC).", "r²SCAN single point, 2 runs (4 atoms, spin-polarised): 14 s (128 k-points) and 31 s (486 k-points, light settings) on 4 vCPUs (AMD EPYC).", "r²SCAN relaxation (4 atoms, 512 k-points, spin-polarised, 10 steps): 58 s on 4 vCPUs (AMD EPYC).", "r²SCAN relaxation, 4 runs (spin-polarised): from 15 s (8 atoms, 256 k-points, 6 steps) to 54 s (16 atoms, 140 k-points, 8 steps) on 16 vCPUs (AMD EPYC), summing to 2.0 min.", "r²SCAN single point, 9 runs (spin-polarised): from 9 s (4 atoms, 486 k-points, light settings) to 42 s (16 atoms, 128 k-points, light settings) on 4 vCPUs (AMD EPYC), summing to 3.3 min.", "r²SCAN single point, 2 runs (spin-polarised): 25 s (8 atoms, 1,536 k-points) and 28 s (16 atoms, 128 k-points, light settings) on 16 vCPUs (AMD EPYC).", "r²SCAN single point with band energies (4 atoms, 3,072 k-points, bands at 277 k-points, spin-polarised): 27 s on 16 vCPUs (AMD EPYC).", "r²SCAN single point with density of states (4 atoms, 2,000 k-points, spin-polarised): 55 s on 4 vCPUs (AMD EPYC).", "r²SCAN+SOC single point with density of states (4 atoms, 2,000 k-points): 29 s on 16 vCPUs (AMD EPYC).", "Together these used 86 vCPU-minutes."]}}